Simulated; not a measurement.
{"formula": "Np2Pt2In", "space_group": "P4/mbm", "property": "altermagnetism and spin splitting", "method": {"name": "r²SCAN", "program": "dft", "known_error": "Its classing of a given order agreed with a second analysis for all 137 antiferromagnets in our tests, so it is as sure as the calculated order and structure."}, "notes": ["These values belong to the calculated collinear order, which may well not be the real one, and another order would have others.", "In the calculated order, spins are opposed in all of the Np–Np pairs at 3.73 Å and in none at 3.81 Å. The real crystal's pattern can be another.", "The values leave out spin–orbit coupling.", "The remaining notes are on the crystal's structure and ground state.", "A partly filled 5f shell has several states in r²SCAN, and a calculation can end in one that is up to 0.1 eV per atom above the lowest, with another gap and another ranking of the magnetic orders. In our tests, r²SCAN's volumes for metals with moments on uranium, plutonium or americium ran from 6% too small to 15% too large.", "The moments on neptunium are the spins alone, without the orbital moment, which opposes the spin and is usually as large or larger. The real moments on neptunium, and their order, may be quite different, and in many such metals they vanish.", "DFT can miss strong correlation in the 5f bands of neptunium, so the real states at the Fermi level may be quite different.", "r²SCAN can give a metal moments that are too large, or that the real one lacks, and can choose the wrong order."], "caution": "The crystal's structure or ground state is in some doubt; see the notes after the results.", "values": {"is_altermagnet": false, "largest_spin_moment_within_a_sphere_μB": 3.54, "best_other_order_less_best_altermagnet_meV_per_magnetic_atom": -125}, "structure": {"cell": {"a": 7.764, "c": 3.811}, "sites": [["Np", "4g", 0.1699, 0.6699, 0], ["Pt", "4h", 0.3676, 0.8676, 0.5], ["In", "2b", 0, 0, 0.5]], "relaxed_in": "r²SCAN", "starting_structure": "a calculated one from the Materials Project"}, "ground_state": {"method": "r²SCAN", "program": "dft", "energy_above_hull_meV_per_atom": 7, "magnetic_order": "antiferromagnetic"}, "notes_on_the_results": {"notes": ["It isn't an altermagnet, since a translation takes one spin's atoms to the other's, which makes the two spins' bands the same at every k-point. Of the orders that were searched, the best altermagnet lies 125 meV per Np higher. That compares the best order of each sort on the structure and k-points of the search's rougher runs, and so leaves out what each gains by relaxing.", "The remaining notes are on the crystal's structure and ground state.", "In its magnetic order, a distortion shifts atoms by up to 0.07 Å, which is averaged out in the structure that is given."]}}